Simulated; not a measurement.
{"formula": "Tb2Ti2O7", "space_group": "Fd-3m", "property": "refractive index and optical absorption", "method": {"name": "r²SCAN by independent particles, moved to HSE06's gap, without excitons, local fields, phonons or spin–orbit coupling", "program": "our DFT code"}, "notes": ["The 4f electrons of Tb are held in the core, so every transition from or to them is missing, and the real crystal can absorb light below these onsets.", "The onsets share the error of HSE06's gap. In our tests on 35 oxides of early transition metals to which it gave over 4 eV, HSE06's gap was always wider than the measured one, mostly an edge of absorption, by 1.0 eV on average.", "The remaining notes are on the crystal's structure and ground state.", "A real form can lie above another if it is made at high pressure or temperature. DFT can also misrank two forms, as r²SCAN puts rutile above anatase, and hcp Co above bcc.", "Tb is calculated as trivalent, with its 4f electrons held in the core, so their moment and levels are left out. Its PAW file is pslibrary's, regenerated with an added f projector that was set by agreement with VASP.", "Tb's filled 4f level can really lie above the anions' bands, and narrow the gap greatly.", "The gap in r²SCAN is usually too narrow, unless a real 4f level lies inside it."], "values": {"refractive_index_at_long_wavelengths": 2.19, "electronic_permittivity": 4.8, "refractive_index_at_589_nm": 2.26, "abbe_number": 24, "onset_of_direct_absorption_at_1_per_μm_eV": 4.51, "onset_above_band_gap_eV": 0.02, "onset_of_direct_absorption_at_10_per_μm_eV": 4.74, "direct_absorption_at_589_nm_per_μm": 0, "efficiency_of_an_ideal_solar_cell_0.5_μm_thick_by_direct_absorption_percent": 0.0}, "structure": {"origin_choice": 2, "cell": {"a": 10.119}, "sites": [["Tb", "16c", 0, 0, 0], ["Ti", "16d", 0.5, 0.5, 0.5], ["O", "8a", 0.125, 0.125, 0.125], ["O", "48f", 0.4208, 0.125, 0.125]], "relaxed_in": "r²SCAN", "starting_structure": "a calculated one from the Materials Project"}, "ground_state": {"method": "r²SCAN", "program": "our DFT code", "energy_above_hull_meV_per_atom": 16, "magnetic_order_without_4f_moments": "none"}, "notes_on_the_results": {"notes": ["Every transition is moved up by 1.21 eV, which makes the least direct gap 4.50 eV, as in HSE06. That is also its band gap, to within 0.02 eV.", "The transition across r²SCAN's least direct gap, at Γ, is allowed: its Kane energy 2|p|²/m is 1.79 eV, as a mean over polarisations. Several states lie at each end, and the Kane energy is summed over those at one end.", "Up to 12 eV, the mean ε₂, smoothed, has peaks of 6.8 at 5.8 eV, 6.4 at 8.6 eV, 5.6 at 9.9 eV and 4.8 at 11.1 eV.", "The remaining notes are on the crystal's structure and ground state.", "The crystal lies 16 meV per atom above another structure of this formula, one from the Materials Project in space group P2_1."], "on_the_method": {"known_error": "We have no test with 4f electrons held in the core, and in our tests on 54 other crystals with direct gaps over 1.2 eV, it missed the refractive index measured below the gap by 3% on average."}}, "run_times": {"this_property": ["Our DFT code, HSE06 single point with band energies (22 atoms, 3×3×3 k-mesh, bands at 5 k-points): 3.0 min on 16 vCPUs (Intel Xeon).", "Our DFT code, r²SCAN single point with independent-particle optics, 2 runs (22 atoms, 4×4×4 k-mesh): 16 s (1 k-point for the optics, 73 empty bands) and 3.0 min (100 empty bands) on 4 vCPUs (AMD EPYC).", "Together these used 60 vCPU-minutes."]}}